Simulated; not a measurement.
{"formula": "Tb3CuSiSe7", "space_group": "P6_3", "property": "point defect", "of": {"defect": "Cu on Si's site"}, "method": {"name": "r²SCAN supercell at one k-point, searched from several starting structures in PBEsol, corrected for its size, and set against HSE06's band edges", "program": "VASP 6.6.1, with our DFT code for the band edges and the permittivity, and pydefect 0.10.1 for the correction"}, "notes": ["Charges from +3 to −3 were calculated, in a supercell of 48 atoms whose images lie 10.3 Å apart. There, at one mean-value k-point, away from Γ, VASP relaxed 22 defect structures with PBEsol, and then, with r²SCAN, the best at each charge that the defect held. A relaxation stops, often at its first step in the second functional, once it is predicted to gain under 4 meV more in the first or 8 meV in the second, and that gain is counted. One that runs out of steps may have up to 50 meV left. The size correction (after Kumagai and Oba) uses a static permittivity of 15.8 to 17.4 by axis.", "Aligned by the mean electrostatic potential, HSE06's valence-band top lies 0.39 eV below r²SCAN's, and its conduction-band bottom 0.12 eV above r²SCAN's, whose gap is 1.84 eV with the supercell's settings. The 4f electrons of Tb are held in the core, so any band edge, level or trapping that they would bring is left out. Unless it is said below, a deep level stays put while those edges move, so its depth changes by that edge's shift.", "Each charge's spin was chosen at a k-point that splits degenerate levels, and in PBEsol unless another came close there, so a higher one may be the true one. Only the nearest neighbours are listed, so longer bonds may be left out.", "The remaining notes are on the crystal's structure and ground state.", "Tb is calculated as trivalent, with its 4f electrons held in the core, so their moment and levels are left out. Its PAW file is pslibrary's, regenerated with an added f projector that was set by agreement with VASP.", "r²SCAN puts Cu's and Ag's filled d levels too high, so such a compound's gap is typically 0.6 to 1.1 eV too narrow, and can close."], "caution": "Some of these results are doubtful; see the notes after them.", "structure": {"cell": {"a": 10.329, "c": 6.017}, "sites": [["Tb", "6c", 0.1328, 0.3562, 0], ["Cu", "2a", 0, 0, 0.452], ["Si", "2b", "1/3", "2/3", 0.5903], ["Se", "2b", "1/3", "2/3", 0.2162], ["Se", "6c", 0.0985, 0.2595, 0.468], ["Se", "6c", 0.1017, 0.5794, 0.7425]], "relaxed_in": "r²SCAN", "starting_structure": "a calculated one from the Materials Project"}, "values": {"host_band_gap_eV": 2.35, "stable_charges": null, "transition_levels": [{"charges": "0/-1", "above_valence_band_eV": null, "below_conduction_band_eV": null}, {"charges": "-1/-2", "above_valence_band_eV": null, "below_conduction_band_eV": null}, {"charges": "-2/-3", "above_valence_band_eV": 1.34, "below_conduction_band_eV": 1.01}], "formation_energy_with_fermi_level_at_valence_band_top_eV": {"0": null, "-1": null, "-2": 3.14, "-3": 4.48}, "formation_energy_with_fermi_level_in_mid_gap_eV": 0.78, "growth_for_these_energies": {"favours_the_defect": "most", "chemical_potentials_from_elements_at_0_K_eV": {"Cu": -0.29, "Si": -1.52}, "in_equilibrium_with": ["solid Tb₂Se₃ (structure by analogy)", "solid Cu₃SiSe₄ from OQMD", "solid Tb₈Se₁₅ from the Materials Project"]}, "opposite_growth": {"chemical_potentials_from_elements_at_0_K_eV": {"Cu": -0.15, "Si": 0.0}, "in_equilibrium_with": ["elemental Si", "solid Tb₂Se₃ (structure by analogy)", "solid SiSe₂ (structure by analogy)"], "adds_to_formation_energy_eV": 1.38}, "unpaired_electrons": {"0": 3, "-1": null, "-2": 1, "-3": 0}, "capture_of_a_carrier": {"charge_before": -3, "captures": "hole", "zero_phonon_line_eV": 1.34, "relaxation_energy_eV": null, "mean_phonon_energy_meV": null, "huang_rhys_factor": null, "classical_barrier_to_nonradiative_capture_eV": null, "emission_peak_if_radiative_eV": null, "emission_width_at_300_K_eV": null}}, "ground_state": {"method": "r²SCAN", "program": "our DFT code", "energy_above_hull_meV_per_atom": 0, "magnetic_order_without_4f_moments": "none"}, "notes_on_the_results": {"notes": ["It isn't known whether the defect can turn positive. At a charge of 0 the hole has a wide orbital made of the band's own states, so that hole's energy is counted from the valence-band top, and moves with it from r²SCAN to HSE06. It isn't clear whether one of its orbitals shifts with a band edge from r²SCAN to HSE06, which leaves its acceptor level (between 0.10 and 0.49 eV above the valence-band top) unsettled.", "At a charge of −3, it has 4 Se at 2.39 to 2.43 Å, where Si had 4 Se at 2.25 to 2.28 Å. At a charge of −2, with one unpaired electron and 49% of the atoms' spin on one Cu and one Se, it has 4 Se at 2.37 to 2.41 Å, where Si had 4 Se at 2.25 to 2.28 Å. At a charge of −1, with two unpaired electrons and 47% of the atoms' spin on one Cu and two Se, it has 4 Se at 2.35 to 2.39 Å, where Si had 4 Se at 2.25 to 2.28 Å. At a charge of 0, with three unpaired electrons and 60% of the atoms' spin on one Cu and four Se, it has 4 Se at 2.34 to 2.37 Å, where Si had 4 Se at 2.25 to 2.28 Å.", "At a charge of +1 it or the atoms near it can rearrange, but the best such structure that was found didn't come out stable: it has 4 Se at 2.28 to 2.45 Å, where Si had 4 Se at 2.25 to 2.28 Å, and lies 0.5 Å off the site, and one Se atom has moved 0.8 Å off its site, and two Se have formed a bond of 2.75 Å.", "At a charge of −3 the defect can capture a hole from the valence-band top, which frees 1.34 eV. The energy that the atoms then give to phonons is uncertain, since before they move the captured carrier may lie partly in a band, so it isn't given, and nor is what follows from it. Any error in HSE06's gap passes into these energies. Transitions within Cu's own d or f shells weren't calculated.", "Where Cu has a partly filled d or f shell, its levels are less sure, since r²SCAN misplaces such a shell. The spin isn't settled, since with no unpaired electrons the charge of −1 lies only about 0.09 eV higher than with two.", "This method gives each carrier all of its band edge's move from r²SCAN to HSE06, or none of it, though a carrier may really take a part. Carriers that several atoms near the defect share are given none, which may leave the calculated state too low at a charge of +2, +1, 0, −1 and −2. Carriers in a wide orbital are given all of it, which raises the calculated state by 1.2 eV at a charge of +2 and 0.8 eV at +1, and may be too much. So the energy at a charge of +2, +1, 0 or −1 turns on that, and isn't settled. That leaves the list of stable charges and the levels (0/−1) and (−1/−2) unsettled.", "These numbers aren't settled, and are only for information. Counted from the valence-band top, the runs put the level (0/−1) at 0.10 eV and the level (−1/−2) at 0.94 eV.", "With the Fermi level less than 0.86 eV below the conduction-band bottom its energy is below zero, so it would form until it had pushed the Fermi level back.", "With two or more holes, this defect may have a lower structure than the search found, since the atoms around it can then bond or move in more ways than were tried. So the values that this is likeliest to change aren't given, and the others are for the structures that were found."], "on_the_method": {"known_error": "This sort of defect wasn't checked systematically, but donors' levels deeper than 0.1 eV were 0.4 eV from measured ones on average, and anion vacancies' 0.6 eV; formation energies were 0.5 eV off for Schottky and Frenkel pairs, nearly all in halides, and a like calculation of neutral oxygen vacancies was 0.8 eV off."}}, "run_times": {"this_property": ["Our DFT code, r²SCAN single point (24 atoms, 36 k-points): 37 s on 4 vCPUs (Intel Xeon).", "Our DFT code, HSE06 single point with band energies (24 atoms, 36 k-points, bands at 2 k-points): 7.5 min on 32 vCPUs (Intel Xeon).", "Our DFT code, r²SCAN single point with band energies (24 atoms, 45 k-points, bands at 4 k-points): 41 s on 4 vCPUs (Intel Xeon).", "Our DFT code, r²SCAN DFPT Γ-point phonons, permittivity and Born charges with their ground state (24 atoms, 45 k-points, 288-point k-mesh for the field's response in a reduced basis): 69 min on 16 vCPUs (AMD EPYC).", "pydefect, finite-size charge corrections, 35 runs: 2 to 4 s each on 4 vCPUs (AMD EPYC), summing to 91 s.", "Its runs, timed or not, include those on the perfect crystal, and any on an element, but not those behind its hull of competing phases."]}}